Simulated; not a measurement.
{"series": "Ru(Me-amd)(CO)* → Ru(CO)* + Me-amd* (Me-amd is N,N'-dimethylacetamidinate, C4H9N2) on Ru(10-15)", "what_changes": "the layer that covers the face", "about": "These values are gathered from the members' own records, and the series may have further members that aren't given here. A pair of members is compared in the methods that have both. The methods disagree on it if two put it in opposite orders, each by more than any stated margin, and it's otherwise too close to tell if one is within that margin. Signs are counted likewise. A percentage is null where the mean size is within the margin. Agreement between methods doesn't show that they're right.", "quantities": [{"quantity": "the top above the reactants, in eV", "methods_and_checks": ["Plane-wave PAW DFT. rev-vdW-DF2 made the structures and vibrations, from starts that learned potentials proposed, and r²SCAN+rVV10, optB88-vdW and RPBE are single points on those structures. optB88-vdW is close kin to rev-vdW-DF2, so their agreement shows little. RPBE has no dispersion, so it binds large fragments too weakly, to the slab and to each other. A star marks what is adsorbed. Energies are electronic, with no zero-point energy unless they say so. PET-MAD ran with D3 dispersion. A covered cell keeps its whole layer, and no barrier to getting through that is counted. Against 15 barriers of small molecules on Ru, Rh, Ir and NiAl, derived from measurements (three are those of functionals that match molecular beams, one of them RPBE), the mean absolute error was 0.41 eV (46% of the mean size) in rev-vdW-DF2, 0.50 (55%) in r²SCAN+rVV10, 0.35 (39%) in optB88-vdW and 0.16 (18%) in RPBE. On average rev-vdW-DF2 put the 7 from the gas 0.56 eV (77%) too low, the 5 splittings on the surface 0.29 eV (31%) too low and the 3 recombinations 0.28 eV (22%) too high. In rev-vdW-DF2, 29 differences between them of over 0.2 eV (0.87 on average) were 58% off, and 86% had the right sign. So rev-vdW-DF2 missed our pass mark (0.2 eV and 25%, with differences under 50% off and 85% right in sign). RPBE met it. Trends between faces are barely tested. No measured case had a halogen, a precursor or a large ligand, or was on Mo or a silicide. That check is of clean faces. Among spectators only two values were checked, water's binding among O on Ru and CO's barrier to burning among O on Rh (with 0.44 of a layer, against the measured 0.5), and the mean absolute error was 0.18 eV (20% of the mean size) in rev-vdW-DF2, 0.33 (37%) in r²SCAN+rVV10, 0.18 (21%) in optB88-vdW and 0.27 (30%) in RPBE. These are too few for a pass."], "members": [{"member": "none", "rev-vdW-DF2": 0.54, "r²SCAN+rVV10": 0.53, "optB88-vdW": 0.57, "RPBE": 0.61}, {"member": "O*, 16 in the cell, or 11.8 a nm²", "note": "Its own record lists doubts.", "rev-vdW-DF2": 1.36, "r²SCAN+rVV10": 1.01, "optB88-vdW": 1.34, "RPBE": 2.02}], "agreement": {"margin": 0.05, "all methods but RPBE": {"on_each_member's_sign": {"agree": 2, "disagree": 0}, "on_each_pair's_order": {"agree": 1, "disagree": 0}}, "all methods": {"on_each_member's_sign": {"agree": 2, "disagree": 0}, "on_each_pair's_order": {"agree": 1, "disagree": 0}}, "r²SCAN+rVV10 against rev-vdW-DF2": {"on_each_member's_sign": {"agree": 2, "disagree": 0}, "on_each_pair's_order": {"agree": 1, "disagree": 0}, "mean_difference": -0.18, "mean_absolute_difference_as_percent_of_the_mean_size": 18.9, "mean_absolute_difference_in_changes_between_members_as_percent_of_their_mean_size": 41.5}, "optB88-vdW against rev-vdW-DF2": {"on_each_member's_sign": {"agree": 2, "disagree": 0}, "on_each_pair's_order": {"agree": 1, "disagree": 0}, "mean_difference": 0.005, "mean_absolute_difference_as_percent_of_the_mean_size": 2.6, "mean_absolute_difference_in_changes_between_members_as_percent_of_their_mean_size": 6.1}, "RPBE against rev-vdW-DF2": {"on_each_member's_sign": {"agree": 2, "disagree": 0}, "on_each_pair's_order": {"agree": 1, "disagree": 0}, "mean_difference": 0.365, "mean_absolute_difference_as_percent_of_the_mean_size": 38.4, "mean_absolute_difference_in_changes_between_members_as_percent_of_their_mean_size": 72.0}}}]}